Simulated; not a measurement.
{"formula": "HoTaO4", "space_group": "P2/c", "property": "Bader charges", "method": {"name": "r²SCAN, with Bader's analysis of the density", "program": "our DFT code", "known_error": "In our tests on ten compounds of lanthanides with 4f in the core, our DFT code's charge on the lanthanide was 0.03 to 0.08 e higher than VASP's, and no other element's differed by more."}, "notes": ["Sites are numbered by element in the order of the structure's list, and are given only where an element's atoms differ by 0.05 e or more.", "A Bader charge is not an oxidation state: in a salt it's usually smaller, and in an alloy it also counts how the atoms share the space.", "Our own script averages the atoms' charges, and gives any maximum of the density on a bond between two like atoms of a non-metal or metalloid to those atoms.", "The values leave out spin–orbit coupling.", "The remaining notes are on the crystal's structure and ground state.", "Ho is calculated as trivalent, with its 4f electrons held in the core, so their moment and levels are left out. Its PAW file is pslibrary's, regenerated with an added f projector that was set by agreement with VASP.", "The gap in r²SCAN is usually too narrow, but the 4f levels that are left out, above all Pr's and Tb's, can really lie inside a wide gap, and make the real one narrower still.", "The ground state's values with spin–orbit coupling are our DFT code's without it, plus the changes that VASP finds in r²SCAN, since our DFT code can't add it with our PAW files that hold 4f electrons in the core."], "structure": {"cell": {"a": 5.092, "b": 5.421, "c": 5.284, "beta": 96.42}, "sites": [["Ho", "2e", 0, 0.2347, 0.25], ["Ta", "2f", 0.5, 0.6968, 0.25], ["O", "4g", 0.2502, 0.0811, 0.5975], ["O", "4g", 0.2663, 0.4378, 0.9907]], "relaxed_in": "r²SCAN", "starting_structure": "a calculated one from the Materials Project"}, "values": {"mean_charges_e": {"Ho": 2.27, "Ta": 2.98, "O": -1.31}, "charges_of_unlike_sites_e": {"O1": -1.28, "O2": -1.35}, "mean_basin_volumes_Å3": {"Ho": 12.4, "Ta": 9.4, "O": 12.7}}, "ground_state": {"method": "r²SCAN", "program": "our DFT code", "energy_above_hull_meV_per_atom": 0, "magnetic_order_without_4f_moments": "none"}, "run_times": {"this_property": ["Our DFT code, r²SCAN single point with Bader charges (12 atoms, 280 k-points): 34 s on 4 vCPUs (AMD EPYC)."]}}